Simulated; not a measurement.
{"formula": "KAgBr6", "space_group": "P-1", "property": "relaxed structure and formation energy", "method": {"name": "r²SCAN+rVV10", "program": "dft"}, "notes": ["The hull is built from a list of measured and predicted phases of these elements, in the same method. Most of those were relaxed by a learned potential and then loosely by DFT, which in a few left the potential's cell as it was.", "In our tests the cohesive energies of 22 transition metals missed by 0.4 eV per atom on average, and a compound carries its elements' errors in proportion.", "A label such as Br1 counts that element's sites, in the structure's order.", "The formation energy is relative to bcc K, fcc Ag and solid Br₂.", "r²SCAN+rVV10 puts Cu's and Ag's filled d levels too high, so such a compound's gap is typically 1 to 2 eV too narrow, and can close."], "caution": "Some of these results are doubtful; see the notes after them.", "structure": {"cell": {"a": 5.227, "b": 7.898, "c": 8.189, "alpha": 117.15, "beta": 99.54, "gamma": 108.15}, "sites": [["K", "1a", 0, 0, 0], ["Ag", "1h", 0.5, 0.5, 0.5], ["Br", "2i", 0.1007, 0.5685, 0.9091], ["Br", "2i", 0.1982, 0.0747, 0.4612], ["Br", "2i", 0.3428, 0.7698, 0.7025]], "relaxed_in": "r²SCAN+rVV10", "before_relaxation": {"source": "a calculated one from the Alexandria database", "space_group": "P-1", "cell": {"a": 6.515, "b": 6.876, "c": 8.139, "alpha": 102.61, "beta": 101.01, "gamma": 107.74}, "sites": [["K", "1a", 0, 0, 0], ["Ag", "1h", 0.5, 0.5, 0.5], ["Br", "2i", 0.1388, 0.5622, 0.9206], ["Br", "2i", 0.1614, 0.0989, 0.4522], ["Br", "2i", 0.4687, 0.7665, 0.7526]]}}, "values": {"formation_energy_eV_per_atom": -0.552, "energy_above_hull_meV_per_atom": 82, "cohesive_energy_eV_per_atom": 2.18, "band_gap_eV": 1.18, "gap_is_direct": false, "least_direct_gap_eV": 1.19, "density_g_per_cm3": 3.91, "volume_Å3_per_atom": 33.28, "magnetic_order": "none", "dimensions_of_bonding": 3, "is_polar": false, "nearest_neighbours_Å": {"Br–Br": 2.39, "Ag–Br": 2.51, "K–Br": 3.21}, "neighbours": {"K": "8 Br at 3.21 to 3.46 Å", "Ag": "4 Br (2 at 2.51 and 2 at 3.07 Å, the nearest two 180° apart) [AgBr₄, flat, with angles of 67, 113 and 180°]", "Br1": "2 Br at 2.40 and 2.98 Å (175° apart) and 1 K at 3.37 Å", "Br2": "1 Br at 2.39 Å, 1 Ag at 3.07 Å (Br–Br–Ag 135°) and 1 K at 3.46 Å", "Br3": "1 Ag at 2.51 Å, 1 Br at 2.98 Å and 2 K at 3.21 and 3.45 Å"}, "shortest_distances_of_other_pairs_Å": {"K–Ag": 3.8}, "lowest_mixture_of_other_formulas": [{"formula": "KBr3", "space_group": "Pnma", "share_of_atoms": 0.5, "formation_energy_eV_per_atom": -1.036, "structure_is_by_analogy": true}, {"formula": "Ag3Br4", "space_group": "C2/m", "share_of_atoms": 0.292, "formation_energy_eV_per_atom": -0.397, "structure_is_by_analogy": true}, {"formula": "Br2", "share_of_atoms": 0.208}], "energy_above_that_mixture_meV_per_atom": 82}, "notes_on_the_results": {"notes": ["DFT reaches this structure both by itself and after a learned potential has taken the relaxation's first steps. No distortion of lower symmetry was looked for, except any that an order of spins or orbitals brings, so the crystal may be unstable against one.", "The crystal's relaxation moved far from the starting structure.", "No lower state came from starting with parallel or opposed spins.", "The band gap is indirect, from the zone-boundary point k = (0.5, −0.5, 0.5) to a point near k = (0.16, −0.21, 0.1). The least direct gap lies at the zone-boundary point k = (0.5, −0.5, 0.5). Here k is in the reciprocal axes of the conventional cell."], "on_the_method": {"known_error": "On compounds with a large volume per atom in our tests, it missed measured formation enthalpies by 0.06 eV per atom and volumes by 1.7% on average. Its competing phases and elements may have used any of our builds. Put on one zero, their energies agreed within 0.13 meV per atom in nine of ten, but about one magnetic run in fifty ended in another state."}}, "run_times": {"relaxation_and_ground_state": ["The learned potential PET-MAD, first guess at the structure, which DFT may not use (8 atoms): 12 s on 4 vCPUs (AMD EPYC).", "r²SCAN+rVV10 single point, 4 runs (8 atoms, 36 k-points): from 8 s (light settings) to 27 s (spin-polarised) on 4 vCPUs (Intel Xeon), summing to 58 s.", "r²SCAN+rVV10 single point, 2 runs: 9 s (16 atoms, 18 k-points, spin-polarised, light settings) and 9 s (8 atoms, 175 k-points) on 16 vCPUs (Intel Xeon).", "r²SCAN+rVV10 relaxation, 4 runs (8 atoms): from 5 s (45 k-points, 2 steps) to 30 s (36 k-points, 17 steps) on 16 vCPUs (Intel Xeon), summing to 59 s.", "r²SCAN+rVV10 single point with band energies (8 atoms, 45 k-points, bands at 155 k-points): 9 s on 16 vCPUs (Intel Xeon).", "r²SCAN+rVV10 single point with band energies, 2 runs (8 atoms, 45 k-points): 15 s (bands at 15 k-points) and 18 s (bands at 38 k-points) on 4 vCPUs (Intel Xeon).", "Together these used 30 vCPU-minutes."]}}